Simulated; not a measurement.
{"title": "Later ligand exchange, on β-Si₃N₄(0001) with 6.0 NH₂ and 6.0 NH per nm²: first Si₂Cl₆ binds at N–H and loses Cl as HCl; and in this step the grafted group loses Cl as HCl to another N–H", "sort": "later ligand exchange", "process": "Steps of this sort occur in a precursor's half-cycle of atomic layer deposition. These molecules and this surface are one of many combinations that were calculated for comparison, and need not be a working process.", "equation": "N–H* + N–Si(SiCl₃)Cl₂* → (N)₂Si(SiCl₃)Cl* + HCl", "notation": "A star marks what is bound to the surface. The atoms before a grafted atom count the surface's hydrogens that its ligands have taken, and it may be bonded to more. SiCl₃ is trichlorosilyl.", "surface": "β-Si₃N₄(0001) with 6.0 NH₂ and 6.0 NH per nm², carrying the product of N–H* + Si₂Cl₆ → N–Si(SiCl₃)Cl₂* + HCl. Its Si atom is bonded to one NH of the face's own", "molecules": ["Si₂Cl₆, hexachlorodisilane (HCDS)", "HCl, hydrogen chloride"], "series": [{"series": "on several surfaces: first Si₂Cl₆ binds at X–H and loses Cl as HCl; and in this step the grafted group loses Cl as HCl to another X–H", "what_changes": "the surface", "here": "β-Si₃N₄(0001) with 6.0 NH₂ and 6.0 NH per nm²"}, {"series": "on β-Si₃N₄(0001) with 6.0 NH₂ and 6.0 NH per nm²: first a precursor of Si binds at N–H and loses Cl as HCl; and in this step the grafted group loses Cl as HCl to another N–H", "what_changes": "the rest of the precursor", "here": "Si₂Cl₆"}, {"series": "on β-Si₃N₄(0001) with 6.0 NH₂ and 6.0 NH per nm²: Si₂Cl₆ loses one Cl after another, the first as it arrives from the gas", "what_changes": "the number of ligands already lost", "here": 1}], "method": {"slab": "The slab was cut from the bulk crystal, with five atomic planes. Its lowest layers are held at the bulk's places, and their cut bonds are capped with H. Its top was annealed with the learned potential PET-MAD-S 1.6, and r²SCAN+rVV10 then chose among several forms. The cell has r²SCAN+rVV10's own lattice constants. The crystal's own narrow channels run straight through the slab, to its held back. For this record DFT relaxed all but the 60 held atoms of the slab's 165 (Si₄₇N₆₉H₄₄Cl₅), in a periodic cell of 13.16 by 13.16 Å at 120° (1.50 nm²) that is 25 Å high.", "dft": "Plane-wave PAW DFT in our DFT code, with a cutoff of 510 eV (around which the plane waves fade out), the Γ point alone, Gaussian smearing of 0.01 eV and a dipole correction. Each gas is one molecule in a box, at the same cutoff. Structures were converged on r²SCAN+rVV10's own forces, to 0.03 eV/Å unless a doubt says otherwise, by our optimiser, in which a learned potential only chooses the next point. Each energy is then a single point with a search for lower electronic states, magnetic ones included. The values in HSE06-D3(BJ), rev-vdW-DF2, RPBE and ωB97M-V are such single points on r²SCAN+rVV10's structures, and not those methods' own minima or saddles. RPBE has no dispersion term, so can put a state that dispersion binds, as it does a large adsorbed molecule, far too high.", "search": "Paths were searched with the potential PET-MAD (PET-MAD-S 1.6, learned from r²SCAN without spin), with D3(BJ) added. From 32 choices of reacting atoms it relaxed 224 poses with the bonds half made, tried to climb from 36 of them to saddles, and drove the bonds from 20 other starts, and found 39 paths, repeats included. The choices were of these sorts: at an NH bonded to two Si, with that group's own hydrogen; at an NH bonded to two Si, with the proton brought to an NH bonded to two Si; at an NH bonded to two Si, with the proton brought to an NH₂ bonded to one Si; at an NH₂ bonded to one Si, with that group's own hydrogen; at an NH₂ bonded to one Si, with the proton brought to an NH bonded to two Si; at an NH₂ bonded to one Si, with the proton brought to an NH₂ bonded to one Si. A second learned potential made 173 further searches for saddles. The path that is given began as the second potential's proposal. 10 of the lowest paths were then tried in DFT. The record gives one that runs downhill from the gas if there is one, and otherwise the lowest, preferring those without side reactions. Each saddle has a negative curvature in DFT, and was followed down on both sides. A lower path, or another reaction altogether, may exist.", "clusters": "A value “on a cluster” is the slab's in ωB97M-V, plus the named method's less ωB97M-V's on H15Cl2N3Si4, which is cut from each structure around the reacting atoms, with H on its 10 cut bonds. A gas is its own cluster. Those runs are our DFT code's, all-electron and scalar-relativistic, with the functionals in x2c-TZVPPall with added diffuse functions, and with no counterpoise correction. CCSD(T) is on restricted Hartree–Fock orbitals, with a frozen core and frozen natural orbitals, in x2c-TZVPPall, and MP2 adds the step to x2c-QZVPPall with diffuse functions, without extrapolating. Whatever the cluster leaves out, such as most of a molecule's binding by dispersion, stays the hybrid's. As a test of the cut, the change from r²SCAN+rVV10 to ωB97M-V in the barrier differs by 0.06 eV between cluster and slab, or 4% of that value.", "zero_point_terms": "They are harmonic, from the vibrations of 10 atoms at and around the reacting bonds, with all the others held. Each is for r²SCAN+rVV10's own states, and needn't suit a method whose value is between others. ", "warnings": "The optimiser's points go through the program's interface for dynamics, which can warn of a trajectory's energy whenever the search jumps to an unrelated structure. A real change of electronic state at a given structure shows against its single point, and is then listed as a doubt."}, "known_errors": ["This sort of step missed our check against measurements. Against 4 measured apparent activation energies, of silanes with silica's OH and of water with Al–CH₃, with zero-point terms added, r²SCAN+rVV10 was off by 0.27 eV on average (31% of their mean size), and too low in 2. On the same structures the error was 0.26 eV (30%) in HSE06-D3(BJ), 0.28 eV (33%) in rev-vdW-DF2, 0.48 eV (56%) in RPBE. Of 5 differences over 0.3 eV between those cases, r²SCAN+rVV10 had the right sign in 3, and was off by 0.45 eV (55%) on average. One reference was measured in supercritical CO₂, and one is our slope through two measured rates. No barrier of a metal precursor, or on a nitride, was checked. As a rough test of energies, one molecule's ligand exchanges in r²SCAN+rVV10 released this share of a whole cycle's measured heat, which includes the film's condensation: 72% for Al₂O₃.", "In 97 random steps of this kind, searched with one potential, a second search with twice the tries found a path more than 0.1 eV lower, or one with no barrier, in 16, where barriers averaged 0.9 eV. Three slower ones hadn't ended, and neither search can find a mechanism that wasn't among its routes.", "On our structures, mostly of non-metals, VASP's single points repeated 133 of r²SCAN+rVV10's barriers to 0.008 eV on average (1% of their mean size), and 159 reaction energies to 0.012 eV (1%). A finer k-mesh moved such values by under 0.01 eV on average (under 1%), and by 0.17 eV at most.", "Energies are electronic ones, extrapolated to no smearing, with no zero-point, thermal or entropy terms and no spin–orbit coupling. They hold for this slab and coverage, and the slab's size wasn't varied for this case."], "doubts": ["Some of these results are doubtful; see the notes after them."], "reacting_bonds": {"site_and_mechanism": "at an NH₂ bonded to one Si, with that group's own hydrogen", "bonds_to_form": ["Si159–N142"], "bonds_to_break": ["N142–H148", "Si159–Cl164"], "pairs_that_the_search_drew_together": ["H148–Cl164"]}, "outcome": "Three saddles were found on the path. The path's largest rise is from the surface before the step to the products apart.", "values": [{"quantity": "barrier", "definition": "The energy of saddle 3 less that of the surface before the step. It's the path's largest rise from a minimum to a later saddle. In CCSD(T) on a cluster and RPBE, another of the path's saddles or minima gives a larger value, which is the one given.", "eV": {"r²SCAN+rVV10": 1.62, "CCSD(T) on a cluster": 1.56, "HSE06-D3(BJ)": 1.6, "rev-vdW-DF2": 1.54, "RPBE": 1.55, "ωB97M-V": 1.52}, "agreement": "The slab's 4 methods with dispersion span 0.10 eV, or 6% of r²SCAN+rVV10's value.", "zero_point_term_to_add_eV": {"r²SCAN+rVV10": -0.12}}, {"quantity": "reverse barrier, with further reactions", "definition": "The energy of saddle 3 less that of the path's end. It's the largest such rise on the way back from the path's end. In CCSD(T) on a cluster and RPBE, another of the path's saddles or minima gives a larger value, which is the one given. It isn't that of the equation as written, since other bonds have changed too (in the path's end, H148–N150 formed).", "eV": {"r²SCAN+rVV10": 0.87, "CCSD(T) on a cluster": 0.78, "HSE06-D3(BJ)": 0.88, "rev-vdW-DF2": 0.81, "RPBE": 0.58, "ωB97M-V": 0.76}, "agreement": "The slab's 4 methods with dispersion span 0.12 eV, or 14% of r²SCAN+rVV10's value.", "zero_point_term_to_add_eV": {"r²SCAN+rVV10": -0.12}}, {"quantity": "largest rise", "definition": "Each method's own largest rise from one state to a later one, between the reactants and the products, among the states that it calculated. In r²SCAN+rVV10 it's from the surface before the step to the products apart.", "eV": {"r²SCAN+rVV10": 1.87, "CCSD(T) on a cluster": 1.75, "HSE06-D3(BJ)": 1.88, "rev-vdW-DF2": 1.76, "RPBE": 1.55, "ωB97M-V": 1.78}, "agreement": "The slab's 4 methods with dispersion span 0.12 eV, or 6% of r²SCAN+rVV10's value.", "zero_point_term_to_add_eV": {"r²SCAN+rVV10": -0.14}}, {"quantity": "reaction energy", "definition": "The energy of the products apart less that of the surface before the step. It's negative where the step releases energy. The surface after was relaxed from this path's end, and may not be in its lowest form.", "eV": {"r²SCAN+rVV10": 1.87, "CCSD(T) on a cluster": 1.75, "HSE06-D3(BJ)": 1.88, "rev-vdW-DF2": 1.76, "RPBE": 1.44, "ωB97M-V": 1.78}, "agreement": "The slab's 4 methods with dispersion agree on the sign, and span 0.12 eV, or 6% of r²SCAN+rVV10's value. RPBE, without dispersion, has the same sign as r²SCAN+rVV10.", "zero_point_term_to_add_eV": {"r²SCAN+rVV10": -0.14}}, {"quantity": "reaction energy to the lowest product found", "definition": "The same equation's energy, to the lowest product of a separate search over sites and conformers, which a learned potential proposed and DFT relaxed. No path to that product was calculated. This case's series take this value. Its route or site, before it relaxed: at an NH bonded to two Si, with the proton brought to an NH₂ bonded to one Si. In it N104 is bonded to Si159, Si91 and Si68; N141 is bonded to H145, H147 and Si88; Si159 is bonded to N134, N104, Cl165 and Si161.", "eV": {"r²SCAN+rVV10": 0.84, "HSE06-D3(BJ)": 0.72, "rev-vdW-DF2": 0.83, "RPBE": 1.05, "ωB97M-V": 0.71}, "agreement": "The slab's 4 methods with dispersion agree on the sign, and span 0.13 eV, or 15% of r²SCAN+rVV10's value. RPBE, without dispersion, has the same sign as r²SCAN+rVV10."}, {"quantity": "reaction energy before anything leaves, with further reactions", "definition": "The energy of the path's end less that of the surface before the step. At the path's end the acid is a salt, with its proton on N150, 2.0 Å from the halide. It isn't that of the equation as written, since other bonds have changed too (in the path's end, H148–N150 formed).", "eV": {"r²SCAN+rVV10": 0.75, "CCSD(T) on a cluster": 0.78, "HSE06-D3(BJ)": 0.73, "rev-vdW-DF2": 0.72, "RPBE": 0.97, "ωB97M-V": 0.76}, "agreement": "The slab's 4 methods with dispersion agree on the sign, and span 0.04 eV, or 5% of r²SCAN+rVV10's value. RPBE, without dispersion, has the same sign as r²SCAN+rVV10.", "zero_point_term_to_add_eV": {"r²SCAN+rVV10": 0.0}}, {"quantity": "desorption energy of what leaves, with further reactions", "definition": "The energy of the products apart less that of the path's end. It includes the surface's relaxation afterwards, and no barrier to it was searched for. At the path's end the acid is a salt, with its proton on N150, 2.0 Å from the halide. It isn't that of the equation as written, since other bonds have changed too (in the path's end, H148–N150 formed).", "eV": {"r²SCAN+rVV10": 1.12, "CCSD(T) on a cluster": 0.97, "HSE06-D3(BJ)": 1.15, "rev-vdW-DF2": 1.03, "RPBE": 0.47, "ωB97M-V": 1.01}, "agreement": "The slab's 4 methods with dispersion agree on the sign, and span 0.14 eV, or 12% of r²SCAN+rVV10's value. RPBE, without dispersion, has the same sign as r²SCAN+rVV10.", "zero_point_term_to_add_eV": {"r²SCAN+rVV10": -0.14}}], "rate_constants": {"about": "log₁₀ of rates in s⁻¹ over one saddle at one site, by harmonic transition-state theory. Each takes its method's energies, and r²SCAN+rVV10's quantum vibrations of the atoms that the zero-point terms cover, with those under 50 cm⁻¹ raised to that. The spread is that of the methods with dispersion. It isn't the whole error, since tunnelling, other paths, anharmonic motion and the other atoms' entropy are left out. None is given where a barrier is too low for the theory, or from a molecule that the method binds by under 3kT. They haven't been checked against measurements, and aren't rates of growth or etching.", "tables": [{"of": "From the surface before the step over saddle 3. In CCSD(T) on a cluster and RPBE another saddle or minimum gives a larger rise, so there the step is probably slower. The products lie above this saddle, so the whole step can be far slower.", "rates": [{"celsius": 100, "log10_per_second": {"r²SCAN+rVV10": -6.7, "CCSD(T) on a cluster": -5.0, "HSE06-D3(BJ)": -6.4, "rev-vdW-DF2": -5.5, "RPBE": -5.1, "ωB97M-V": -5.4}, "spread_in_decades": 1.7}, {"celsius": 200, "log10_per_second": {"r²SCAN+rVV10": -2.3, "CCSD(T) on a cluster": -0.9, "HSE06-D3(BJ)": -2.1, "rev-vdW-DF2": -1.4, "RPBE": -1.1, "ωB97M-V": -1.2}, "spread_in_decades": 1.4}, {"celsius": 300, "log10_per_second": {"r²SCAN+rVV10": 0.6, "CCSD(T) on a cluster": 1.7, "HSE06-D3(BJ)": 0.8, "rev-vdW-DF2": 1.4, "RPBE": 1.6, "ωB97M-V": 1.5}, "spread_in_decades": 1.1}, {"celsius": 400, "log10_per_second": {"r²SCAN+rVV10": 2.7, "CCSD(T) on a cluster": 3.6, "HSE06-D3(BJ)": 2.8, "rev-vdW-DF2": 3.3, "RPBE": 3.5, "ωB97M-V": 3.4}, "spread_in_decades": 0.9}]}]}, "notes": ["Where two minima follow each other on the path, the saddle between them wasn't located. They can differ in conformation or in bonding.", "The first search's path had its top at +1.62 eV from the surface before the step in r²SCAN+rVV10, and a saddle at which none of the step's bonds was clearly changing. So the search was repeated from another seed. That gave a path whose saddles and end reach +1.69 eV, and whose last energy, with any further reactions, is +0.84 eV. It was less sound or not clearly better, so this record gives the first. The first's last energy is +1.87 eV."], "states": {"about": "All of these are r²SCAN+rVV10's, unless a key names another method. An atom's number is its place in the cell, and a bonded neighbour is any atom within about 1.3 times the sum of the covalent radii, which at a saddle can be a mere contact. Energies count from the surface before the step, with any arriving gas far away. An imaginary wavenumber is from DFT's curvature along a direction that the optimiser's model gave, so its size is a lower limit. Stiff vibrations are the harmonic ones above 1300 cm⁻¹, of the atoms around the reacting bonds alone. Bader's charges are left out where their basins were doubtful, and on a slab with covalent bonds between like atoms, where their signs can mislead. Löwdin's are on another scale, and are too positive by the electrons that their orbitals miss, as their mean shows. A slab's gap and edges are those of the whole thin slab at its k-points, surface states and underside included, so they aren't the material's own. Where a molecule has no bound empty level, its LUMO is a state of its box. The dipole is the whole cell's, and is positive where its positive end is on top.", "in_order": [{"state": "the surface before the step", "is": "a minimum", "energy_eV": 0.0, "lengths_Å": {"Si159–N142": 4.35, "N142–H148": 1.01, "Si159–Cl164": 2.07, "H148–Cl164": 3.33}, "stiff_vibrations_per_cm": [1541, 3025, 3530, 3628], "bonded_neighbours_Å": {"N142": "H146 1.01, H148 1.01, Si89 1.72", "H148": "N142 1.01", "Si159": "N134 1.67, Cl165 2.06, Cl164 2.07, Si161 2.34", "Cl164": "Si159 2.07"}, "loewdin_charges_e": {"N142": -0.89, "H148": 0.32, "Si159": 1.01, "Cl164": -0.25, "mean of all atoms": 0.05}, "gap_eV": {"r²SCAN+rVV10": 3.37, "HSE06-D3(BJ)": 4.21}, "band_edges_from_the_vacuum_eV": {"r²SCAN+rVV10": {"highest_filled": -4.98, "lowest_empty": -1.61}, "HSE06-D3(BJ)": {"highest_filled": -5.58, "lowest_empty": -1.36}}, "dipole_e_Å": 0.16}, {"state": "the path's start", "is": "a minimum", "energy_eV": 0.0, "lengths_Å": {"Si159–N142": 4.35, "N142–H148": 1.01, "Si159–Cl164": 2.07, "H148–Cl164": 3.53}}, {"state": "saddle 1", "is": "a saddle", "energy_eV": 1.52, "lengths_Å": {"Si159–N142": 1.97, "N142–H148": 1.02, "Si159–Cl164": 2.78, "H148–Cl164": 3.31}, "angles_deg": {"H148–N142–Si159": 103, "Cl164–Si159–N142": 73}, "imaginary_wavenumber_per_cm": 75, "stiff_vibrations_per_cm": [1586, 3267, 3464, 3479], "bonded_neighbours_Å": {"N142": "H148 1.02, H146 1.03, Si89 1.84, Si159 1.97", "H148": "N142 1.02", "Si159": "N134 1.73, N142 1.97, Cl165 2.09, Si161 2.36", "Cl164": "none"}, "bader_charges_e": {"N142": -1.67, "H148": 0.41, "Si159": 2.37, "Cl164": -0.72}, "loewdin_charges_e": {"N142": -0.72, "H148": 0.34, "Si159": 1.03, "Cl164": -0.55, "mean of all atoms": 0.05}, "gap_eV": {"r²SCAN+rVV10": 3.27, "HSE06-D3(BJ)": 4.13}, "dipole_e_Å": -0.53}, {"state": "intermediate 1", "is": "a minimum", "energy_eV": 1.31, "lengths_Å": {"Si159–N142": 1.94, "N142–H148": 1.02, "Si159–Cl164": 3.27, "H148–Cl164": 3.55}, "other_bonds_since_the_reactants": "Si161–Cl164 formed"}, {"state": "saddle 2", "is": "a saddle", "energy_eV": 1.39, "lengths_Å": {"Si159–N142": 1.89, "N142–H148": 1.02, "Si159–Cl164": 3.41, "H148–Cl164": 3.38}, "angles_deg": {"H148–N142–Si159": 105, "Cl164–Si159–N142": 60}, "imaginary_wavenumber_per_cm": 32, "stiff_vibrations_per_cm": [1572, 2781, 3461, 3518], "bonded_neighbours_Å": {"N142": "H148 1.02, H146 1.06, Si89 1.85, Si159 1.89", "H148": "N142 1.02", "Si159": "N134 1.71, N142 1.89, Cl165 2.08, Si161 2.36", "Cl164": "none"}, "bader_charges_e": {"N142": -1.72, "H148": 0.42, "Si159": 2.33, "Cl164": -0.74}, "loewdin_charges_e": {"N142": -0.73, "H148": 0.35, "Si159": 1.07, "Cl164": -0.58, "mean of all atoms": 0.05}, "gap_eV": {"r²SCAN+rVV10": 3.76, "HSE06-D3(BJ)": 4.62}, "dipole_e_Å": -0.56}, {"state": "intermediate 2", "is": "a minimum", "energy_eV": 1.39, "lengths_Å": {"Si159–N142": 1.88, "N142–H148": 1.02, "Si159–Cl164": 3.51, "H148–Cl164": 3.35}}, {"state": "intermediate 3", "is": "a minimum", "energy_eV": 1.05, "lengths_Å": {"Si159–N142": 1.87, "N142–H148": 1.07, "Si159–Cl164": 4.37, "H148–Cl164": 1.98}}, {"state": "saddle 3", "is": "a saddle", "energy_eV": 1.62, "lengths_Å": {"Si159–N142": 1.75, "N142–H148": 2.8, "Si159–Cl164": 4.58, "H148–Cl164": 1.28}, "angles_deg": {"H148–N142–Si159": 127, "Cl164–Si159–N142": 45}, "imaginary_wavenumber_per_cm": 201, "stiff_vibrations_per_cm": [2915, 3485, 3533], "bonded_neighbours_Å": {"N142": "H146 1.02, Si159 1.75, Si89 1.76", "H148": "Cl164 1.28", "Si159": "N134 1.74, N142 1.75, Cl165 2.09, Si161 2.37", "Cl164": "H148 1.28"}, "bader_charges_e": {"N142": -1.96, "H148": 0.31, "Si159": 2.78, "Cl164": -0.31}, "loewdin_charges_e": {"N142": -0.92, "H148": 0.27, "Si159": 1.09, "Cl164": -0.18, "mean of all atoms": 0.05}, "gap_eV": {"r²SCAN+rVV10": 3.71, "HSE06-D3(BJ)": 4.56}, "dipole_e_Å": -0.1}, {"state": "the path's end", "is": "a minimum", "energy_eV": 0.75, "lengths_Å": {"Si159–N142": 1.73, "N142–H148": 4.73, "Si159–Cl164": 4.56, "H148–Cl164": 1.98}, "stiff_vibrations_per_cm": [2608, 3384, 3539], "bonded_neighbours_Å": {"N142": "H146 1.02, Si159 1.73, Si89 1.76", "H148": "N150 1.06", "Si159": "N142 1.73, N134 1.74, Cl165 2.09, Si161 2.37", "Cl164": "none"}, "bader_charges_e": {"N142": -2.03, "H148": 0.49, "Si159": 2.79, "Cl164": -0.78}, "loewdin_charges_e": {"N142": -0.94, "H148": 0.32, "Si159": 1.1, "Cl164": -0.64, "mean of all atoms": 0.05}, "gap_eV": {"r²SCAN+rVV10": 4.02, "HSE06-D3(BJ)": 4.85}, "dipole_e_Å": -0.4, "other_bonds_since_the_reactants": "H148–N150 formed"}, {"state": "the surface after the step", "is": "a minimum", "lengths_Å": {"Si159–N142": 1.75}, "stiff_vibrations_per_cm": [3508, 3535], "bonded_neighbours_Å": {"N142": "H146 1.02, Si159 1.75, Si89 1.76", "Si159": "N134 1.74, N142 1.75, Cl165 2.09, Si161 2.37"}, "bader_charges_e": {"N142": -1.96, "Si159": 2.8}, "loewdin_charges_e": {"N142": -0.92, "Si159": 1.1, "mean of all atoms": 0.05}, "gap_eV": {"r²SCAN+rVV10": 3.68, "HSE06-D3(BJ)": 4.53}, "band_edges_from_the_vacuum_eV": {"r²SCAN+rVV10": {"highest_filled": -5.14, "lowest_empty": -1.46}, "HSE06-D3(BJ)": {"highest_filled": -5.75, "lowest_empty": -1.21}}, "dipole_e_Å": 0.02}, {"state": "the leaving gas", "is": "a molecule of HCl", "lengths_Å": {"H148–Cl164": 1.28}, "stiff_vibrations_per_cm": [2973], "bonded_neighbours_Å": {"H148": "Cl164 1.28", "Cl164": "H148 1.28"}, "bader_charges_e": {"H148": 0.29, "Cl164": -0.29}, "loewdin_charges_e": {"H148": 0.28, "Cl164": -0.19, "mean of all atoms": 0.05}, "homo_lumo_gap_eV": {"r²SCAN+rVV10": 7.77, "HSE06-D3(BJ)": 8.29}}]}, "structures": {"about": "Positions in Å of the reacting groups and the atoms that hold them, with the vacuum along +z. The slab is periodic in its plane, so two bonded atoms may be printed a cell apart. The minima and saddles are r²SCAN+rVV10's.", "the path's start": "Si89 10.47 0.23 13.04; N134 8.49 -2.54 14.43; N142 10.91 1.12 14.45; H146 11.89 1.32 14.61; H148 10.44 0.84 15.30; N150 13.29 5.09 14.42; Si159 8.82 -2.34 16.05; Si161 7.91 -3.94 17.50; Cl164 10.83 -2.44 16.54; Cl165 8.17 -0.55 16.83", "saddle 1": "Si89 10.41 0.14 12.94; N134 8.84 -2.04 14.53; N142 10.59 0.34 14.76; H146 11.53 0.36 15.16; H148 10.11 1.17 15.13; N150 13.29 5.09 14.45; Si159 9.72 -1.14 15.72; Si161 10.27 -2.87 17.22; Cl164 12.17 -0.68 16.95; Cl165 8.53 0.06 16.95", "saddle 2": "Si89 10.43 0.15 12.95; N134 8.81 -2.05 14.55; N142 10.63 0.36 14.78; H146 11.59 0.30 15.21; H148 10.23 1.24 15.13; N150 13.29 5.09 14.45; Si159 9.64 -1.01 15.63; Si161 10.71 -2.25 17.32; Cl164 12.81 -0.31 16.67; Cl165 8.43 0.14 16.87", "saddle 3": "Si89 10.45 0.16 13.00; N134 8.79 -1.97 14.60; N142 10.62 0.43 14.74; H146 11.54 0.52 15.15; H148 11.58 2.82 15.83; N150 13.27 5.08 14.43; Si159 9.60 -0.74 15.54; Si161 10.85 -1.96 17.15; Cl164 12.27 2.71 16.90; Cl165 8.33 0.25 16.87", "the path's end": "Si89 10.45 0.15 13.02; N134 8.81 -1.95 14.60; N142 10.67 0.33 14.76; H146 10.91 1.19 15.23; H148 12.69 4.60 14.78; N150 13.33 5.39 14.45; Si159 9.66 -0.80 15.60; Si161 10.82 -2.12 17.18; Cl164 11.20 3.49 15.46; Cl165 8.45 0.26 16.93"}, "notes_on_the_results": {"doubts": ["By the path's end, H148–N150 formed too. The equation doesn't show that, and the energies include it.", "At saddle 3 none of the step's own bonds is clearly forming or breaking: each is either well beyond a bond's length or little changed by the unstable mode, in which H148 moves most. So it's either a very loose saddle or that of another motion on the way, such as a group's turning. Values that rest on it are this path's, and a better path may lie lower.", "The step draws N134 and N142, which are to hold Si159, from 4.4 to 3.0 Å apart. Its energies include any strain of that, and may be far lower at a closer pair.", "This path's product lies 1.0 eV above the lowest that was found in r²SCAN+rVV10, so the rise to it is this path's alone, and the step's may be far lower."]}, "run_times": ["search for the lowest product with the learned potential PET-MAD and D3(BJ), 2 runs (165 to 167 atoms): 724 to 793 s each on 16 vCPUs (AMD EPYC, Intel Xeon).", "first guesses at the step's saddles with the learned potential PET-MAD and D3(BJ), 3 runs (165 to 167 atoms): 626 to 1,200 s each on 16 vCPUs (AMD EPYC, Intel Xeon).", "relaxations with a learned potential, and not DFT, 2 runs (163 to 165 atoms): 21 to 40 s each on one shared H100.", "checks of the proposed structures with the learned potential PET-MAD and D3(BJ), 4 runs (165 to 167 atoms): 42 to 236 s each on 8 vCPUs (AMD EPYC, Intel Xeon).", "r²SCAN+rVV10 relaxation in our DFT code, with the learned potential PET-MAD choosing the steps, 10 runs (159 to 165 atoms): 33 to 154 s each on 16 vCPUs (AMD EPYC, Intel Xeon).", "r²SCAN+rVV10 single point in our DFT code, with a search for lower electronic states, 23 runs (159 to 165 atoms): 45 to 145 s each on 16 vCPUs (AMD EPYC, Intel Xeon).", "r²SCAN+rVV10 relaxation of a molecule in our DFT code, with the learned potential PET-MAD choosing the steps, 3 runs (2 to 8 atoms): 21 to 31 s each on 8 vCPUs (AMD EPYC).", "r²SCAN+rVV10 single point of a molecule in our DFT code, with a search for lower electronic states, 3 runs (2 to 8 atoms): 19 to 29 s each on 8 vCPUs (AMD EPYC).", "search for the step's paths with the learned potential PET-MAD and D3(BJ), 2 runs (165 atoms): 12,098 to 19,225 s each on 16 vCPUs (AMD EPYC).", "searches for saddles and their ends with a learned potential, and not DFT, 6 runs (165 atoms): 14 to 272 s each on one shared H100.", "turning groups about their bonds, with no energies, 2 runs: 3 s each on 4 vCPUs (Intel Xeon).", "r²SCAN+rVV10 search for saddles and their ends in our DFT code, with the learned potential PET-MAD choosing the steps, 2 runs (165 atoms): 6,824 to 7,334 s each on 16 vCPUs (AMD EPYC, Intel Xeon).", "rev-vdW-DF2 single point in our DFT code, with a search for lower electronic states, 2 runs (163 to 165 atoms): 38 to 100 s each on 16 vCPUs (AMD EPYC, Intel Xeon).", "RPBE single point in our DFT code, with a search for lower electronic states, 2 runs (163 to 165 atoms): 36 to 48 s each on 16 vCPUs (AMD EPYC, Intel Xeon).", "HSE06-D3(BJ) single point in our DFT code, with a search for lower electronic states (163 atoms): 13 s on one H200.", "ωB97M-V single point in our DFT code, with a search for lower electronic states (163 atoms): 29 s on one H200.", "rev-vdW-DF2 single point of a molecule in our DFT code, with a search for lower electronic states, 2 runs (2 atoms): 20 s each on 8 vCPUs (AMD EPYC).", "RPBE single point of a molecule in our DFT code, with a search for lower electronic states, 2 runs (2 atoms): 11 to 16 s each on 8 vCPUs (AMD EPYC, Intel Xeon).", "HSE06-D3(BJ) single point of a molecule in our DFT code, with a search for lower electronic states, 2 runs (2 atoms): 20 to 28 s each on 8 vCPUs (AMD EPYC, Intel Xeon).", "ωB97M-V single point of a molecule in our DFT code, with a search for lower electronic states, 2 runs (2 atoms): 53 to 62 s each on 8 vCPUs (AMD EPYC, Intel Xeon).", "HSE06-D3(BJ) single point in our DFT code, with a search for lower electronic states (165 atoms): 18 s on one H100.", "ωB97M-V single point in our DFT code, with a search for lower electronic states (165 atoms): 31 s on one H100.", "rev-vdW-DF2 single points on 5 structures in our DFT code, with a search for lower electronic states (165 atoms): 263 s on 16 vCPUs (AMD EPYC).", "RPBE single points on 5 structures in our DFT code, with a search for lower electronic states (165 atoms): 206 s on 16 vCPUs (Intel Xeon).", "HSE06-D3(BJ) single points on 5 structures in our DFT code, with a search for lower electronic states (165 atoms): 82 s on one H200.", "ωB97M-V single points on 5 structures in our DFT code, with a search for lower electronic states (165 atoms): 152 s on one H200.", "r²SCAN+rVV10 force constants by finite differences in our DFT code, 11 runs (163 to 165 atoms): 360 to 2,274 s each on 16 vCPUs (AMD EPYC, Intel Xeon).", "r²SCAN+rVV10 force constants by finite differences in our DFT code, 2 runs (2 atoms): 39 to 41 s each on 8 vCPUs (AMD EPYC).", "rev-vdW-DF2 single points on 4 structures in our DFT code, with a search for lower electronic states (165 atoms): 177 s on 16 vCPUs (AMD EPYC).", "RPBE single points on 4 structures in our DFT code, with a search for lower electronic states (165 atoms): 127 s on 16 vCPUs (AMD EPYC).", "HSE06-D3(BJ) single points on 4 structures in our DFT code, with a search for lower electronic states (165 atoms): 57 s on one H200.", "ωB97M-V single points on 4 structures in our DFT code, with a search for lower electronic states (165 atoms): 149 s on one H200.", "single points of a molecule or a capped cluster in HSE06-D3(BJ), ωB97M-V, r²SCAN+rVV10, in a triple-zeta basis, in our DFT code, 7 runs (2 to 24 atoms): 5 to 28 s each on 8 vCPUs (AMD EPYC).", "CCSD(T) of a molecule or a capped cluster in a triple-zeta basis, with MP2 in a quadruple-zeta one, in our DFT code, 6 runs (22 to 24 atoms): 136 to 190 s each on 16 vCPUs (AMD EPYC).", "CCSD(T) of a molecule or a capped cluster in a triple-zeta basis, with MP2 in a quadruple-zeta one, in our DFT code (2 atoms): 5 s on 8 vCPUs (AMD EPYC)."]}